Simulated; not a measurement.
{"material": "amorphous SiO₂/largely crystalline HfO₂ with an oxide layer of 75% Be and 25% Ce", "family": "dipole layers between amorphous silica and largely crystalline hafnia", "design": {"dopant": "Be", "codopant": "Ce", "share": 25}, "added_cations_1e14_per_cm2": {"Be": 5.44, "Ce": 1.81}, "method": "Learned potentials made this structure. NEP89 quenched the two films, and PET-MAD relaxed them, and then, with every mass set to 25 u, melted the middle of the stack at 5000 K, held it at 3200 K for 4.5 ps, cooled it to 1400 K in 9 ps and then to 100 K, and relaxed it. r²SCAN at 500 eV (PAW, Γ point, dipole correction) then relaxed it for up to 12 steps, towards 0.12 eV/Å. Atoms tagged 0 stayed where the potentials put them, and those tagged 2 moved as one body. The undoped stacks' and crystalline oxides' values were calculated beforehand in the DFT code, with the same PAW files. A threshold shift is the vacuum step of a blank, which is the same stack with a layer of HfO₂, less this stack's.", "check_against_measurements": "This method missed its check: for six elements, differences between mean shifts were 0.32 V off, where 0.25 was allowed and predicting no change gives 0.44. That supports a large change's direction, and not its size. The other quantities are unchecked. No measured shift was compared for Be. No measured shift was compared for Ce.", "limits": "There is no silicon channel, gate metal or fixed charge, and the layer was put at the interface by hand. The potentials have no explicit long-range electrostatics. PET-MAD's energies favour large dipoles more than r²SCAN's do, so it probably exaggerates differences between layers. The slab's free faces can set its gap. The melt's height is fixed by an assumed volume for each oxide, which the added thickness mostly repeats.", "note": "This is one small glass. Its step scatters from glass to glass by 0.6 to 1.2 V, depending on the layer, so only the mean of many is a prediction. A state's shares are as the DFT code divides it among the atoms, and another division would give other shares.", "zero_of_the_shifts": "The blank only adds HfO₂ to HfO₂, which should shift nothing, yet its vacuum step lies 0.26 ± 0.05 V from that of the stack with no layer, for an unknown cause. So the zero of these shifts is unsure by about that much, and those from the blank were mostly more negative than the measured ones. This layer's mean shift is negative from the blank and positive from the stack with no layer, so the calculation doesn't show which way it moves a threshold.", "threshold_shift_of_all_cells_V": {"mean": -0.1, "standard_error": 0.067, "cells": 124, "mean_from_the_stack_with_no_layer": 0.153}, "r2SCAN": {"vacuum_step_hafnia_less_silica_eV": -0.865, "slab_gap_eV": 1.194, "highest_filled_state_shares": {"O": 0.95, "Si": 0.0, "Hf": 0.05, "Be": 0.0, "Ce": 0.0}, "lowest_empty_state_shares": {"O": 0.04, "Si": 0.0, "Hf": 0.0, "Be": 0.0, "Ce": 0.96}, "threshold_shift_V": -0.597, "largest_force_left_eV_per_angstrom": 0.106, "dopants": {"Be": {"effective_coordination_number": 3.25, "oxygen_bond_angstrom": 1.579, "share_of_its_oxygens_on_Si": 0.29, "share_of_its_oxygens_on_Hf": 0.82}, "Ce": {"effective_coordination_number": 4.81, "oxygen_bond_angstrom": 2.249, "share_of_its_oxygens_on_Si": 0.1, "share_of_its_oxygens_on_Hf": 0.9}}, "Si_O_Si_bridges": 44, "oxygens_on_one_Si": 8, "O_O_bonds": 0}, "structure_from_the_learned_potentials": {"cell_angstrom": [10.5, 10.5, 28.0], "elements": "O Si O O O O O O O O O O O Si Si Si O O Si Si O O O O Si Si O Si Si O Si O Si O O O O Si O Si Si O O O Si O O O O O Si O O O O O O O Si O Si O Si O O Si Si Si Si O O O Hf O O Hf Hf O O O O O O O O O O O O Hf O O O Hf O Hf O O O O O O Hf O Hf O O Hf Hf Hf O O Hf O O O Hf Hf O O O O Hf O Hf Hf O Hf O Hf O Hf O O Hf Hf O O O Hf O O O Hf Be Be Ce Be Be O O Ce O O O O Be O O Be O O", "tags": "011001110001000011001101111100011001001110000010100101100001111000110011111211222221112122211112112122211122112122221122112121221122211222111212111111111111111111", "positions_angstrom": [[9.02, 7.674, 6.04], [8.714, 0.399, 12.688], [3.167, 7.561, 10.553], [6.569, 7.898, 8.65], [5.704, 0.952, 7.692], [2.444, 8.597, 12.716], [7.134, 6.768, 12.569], [2.533, 1.803, 9.643], [7.184, 9.766, 6.103], [5.627, 4.313, 5.474], [6.888, 3.154, 7.359], [1.23, 3.232, 11.409], [9.786, 10.264, 6.0], [10.114, 6.482, 6.378], [3.222, 9.884, 6.321], [6.782, 3.162, 5.731], [9.796, 10.192, 11.67], [3.683, 2.798, 14.508], [4.653, 4.762, 6.74], [9.652, 3.538, 6.015], [5.703, 6.096, 10.399], [0.544, 8.159, 10.087], [3.261, 10.345, 7.873], [5.924, 2.838, 9.686], [5.984, 5.795, 11.976], [1.771, 7.084, 9.868], [2.361, 9.947, 10.263], [9.921, 8.624, 11.174], [9.175, 4.836, 8.637], [6.327, 1.685, 5.24], [5.993, 0.391, 6.168], [6.72, 10.131, 9.937], [3.176, 8.993, 11.301], [0.166, 2.249, 5.873], [3.303, 5.57, 6.316], [10.306, 7.858, 12.545], [5.41, 5.811, 7.706], [2.508, 6.942, 6.733], [4.725, 9.466, 11.665], [5.416, 2.954, 11.202], [7.637, 8.924, 9.311], [2.224, 7.022, 8.325], [3.272, 8.268, 6.24], [9.987, 6.098, 7.97], [8.67, 9.215, 6.531], [1.891, 0.118, 5.699], [8.756, 2.004, 12.535], [4.352, 3.371, 7.577], [5.623, 1.444, 11.747], [10.084, 5.055, 5.568], [0.534, 0.724, 6.403], [9.715, 4.338, 10.06], [1.067, 7.062, 6.021], [2.708, 1.281, 12.38], [6.249, 4.105, 12.025], [8.748, 9.251, 8.152], [8.274, 3.358, 5.159], [9.363, 3.619, 7.598], [5.638, 2.512, 8.165], [3.862, 3.357, 11.268], [6.058, 10.42, 11.404], [4.829, 5.958, 13.129], [0.346, 4.55, 11.186], [4.597, 10.316, 5.6], [0.81, 0.624, 8.032], [6.348, 6.304, 8.906], [2.563, 2.351, 11.194], [1.124, 7.957, 13.511], [2.168, 0.381, 8.922], [7.698, 5.417, 8.901], [4.795, 3.38, 16.852], [1.314, 5.728, 10.622], [0.25, 7.77, 17.601], [9.299, 6.434, 17.996], [2.956, 0.51, 15.079], [1.988, 0.741, 22.408], [1.68, 10.472, 18.812], [0.275, 4.133, 19.253], [3.737, 7.14, 22.84], [3.737, 9.947, 22.781], [7.236, 9.949, 22.788], [7.239, 1.89, 22.839], [3.738, 4.697, 22.786], [0.935, 9.159, 14.602], [6.918, 5.61, 17.836], [4.06, 5.804, 18.594], [8.978, 4.744, 20.832], [0.429, 8.738, 19.226], [8.986, 7.465, 21.025], [8.987, 0.743, 22.411], [5.486, 9.992, 20.827], [8.775, 0.761, 16.896], [5.957, 9.954, 14.796], [3.008, 2.11, 16.424], [6.045, 0.677, 17.438], [1.988, 5.992, 22.413], [7.546, 4.982, 14.344], [3.322, 8.392, 15.61], [8.977, 9.993, 20.827], [1.19, 6.493, 14.179], [7.236, 4.7, 22.794], [5.487, 4.744, 20.831], [5.489, 0.742, 22.412], [7.157, 2.521, 14.887], [5.438, 4.303, 18.576], [3.709, 8.762, 18.975], [3.737, 1.888, 22.838], [0.238, 3.328, 21.313], [10.26, 10.407, 15.804], [2.14, 4.694, 18.684], [1.985, 4.739, 20.83], [7.219, 3.446, 19.201], [3.74, 8.578, 21.31], [1.988, 2.213, 21.021], [5.488, 7.465, 21.027], [1.985, 9.988, 20.825], [8.725, 3.492, 13.901], [8.86, 4.555, 18.652], [0.235, 9.947, 22.778], [0.238, 7.14, 22.838], [5.581, 8.31, 17.119], [0.232, 1.182, 18.659], [0.238, 8.577, 21.309], [0.718, 1.664, 15.923], [7.238, 3.333, 21.316], [7.089, 0.771, 15.775], [7.239, 7.141, 22.841], [3.738, 3.329, 21.312], [10.372, 4.047, 14.938], [7.522, 7.476, 17.281], [0.239, 1.888, 22.837], [8.986, 5.994, 22.416], [5.49, 2.215, 21.027], [7.144, 8.641, 19.038], [5.513, 9.75, 18.643], [5.489, 5.993, 22.416], [8.988, 2.217, 21.024], [0.236, 4.698, 22.784], [8.893, 0.151, 14.315], [3.747, 7.317, 17.33], [1.816, 6.509, 17.617], [1.988, 7.462, 21.023], [9.454, 3.239, 17.274], [7.237, 8.582, 21.313], [7.562, 6.469, 14.009], [9.624, 1.755, 17.77], [5.191, 8.083, 14.502], [0.418, 5.191, 13.985], [0.313, 3.233, 16.28], [7.281, 10.153, 12.42], [1.789, 3.659, 16.978], [5.25, 4.307, 14.848], [10.11, 4.816, 12.63], [9.231, 8.636, 16.605], [7.221, 7.361, 15.232], [4.631, 6.12, 15.853], [3.13, 1.439, 13.825], [8.495, 8.246, 10.507], [3.232, 0.878, 17.968], [2.355, 9.599, 15.468], [3.646, 3.419, 19.231], [1.366, 9.526, 16.962]]}, "structure_after_r2SCAN": {"cell_angstrom": [10.5, 10.5, 28.0], "elements": "O Si O O O O O O O O O O O Si Si Si O O Si Si O O O O Si Si O Si Si O Si O Si O O O O Si O Si Si O O O Si O O O O O Si O O O O O O O Si O Si O Si O O Si Si Si Si O O O Hf O O Hf Hf O O O O O O O O O O O O Hf O O O Hf O Hf O O O O O O Hf O Hf O O Hf Hf Hf O O Hf O O O Hf Hf O O O O Hf O Hf Hf O Hf O Hf O Hf O O Hf Hf O O O Hf O O O Hf Be Be Ce Be Be O O Ce O O O O Be O O Be O O", "tags": "011001110001000011001101111100011001001110000010100101100001111000110011111211222221112122211112112122211122112122221122112121221122211222111212111111111111111111", "positions_angstrom": [[9.02, 7.674, 6.04], [8.812, 0.421, 12.599], [3.238, 7.562, 10.501], [6.569, 7.898, 8.65], [5.704, 0.952, 7.692], [2.513, 8.56, 12.648], [7.153, 6.75, 12.469], [2.539, 1.807, 9.618], [7.184, 9.766, 6.103], [5.627, 4.313, 5.474], [6.888, 3.154, 7.359], [1.246, 3.23, 11.383], [9.786, 10.264, 6.0], [10.114, 6.482, 6.378], [3.222, 9.884, 6.321], [6.782, 3.162, 5.731], [9.872, 10.194, 11.577], [3.846, 2.688, 14.386], [4.653, 4.762, 6.74], [9.652, 3.538, 6.015], [5.667, 6.064, 10.365], [0.591, 8.157, 10.051], [3.261, 10.345, 7.873], [5.941, 2.836, 9.678], [5.996, 5.765, 11.922], [1.818, 7.084, 9.864], [2.403, 9.943, 10.248], [9.963, 8.616, 11.126], [9.175, 4.836, 8.637], [6.327, 1.685, 5.24], [5.993, 0.391, 6.168], [6.749, 10.141, 9.906], [3.245, 8.988, 11.256], [0.166, 2.249, 5.873], [3.303, 5.57, 6.316], [10.351, 7.839, 12.49], [5.41, 5.811, 7.706], [2.508, 6.942, 6.733], [4.798, 9.442, 11.645], [5.416, 2.939, 11.184], [7.65, 8.913, 9.305], [2.224, 7.022, 8.325], [3.272, 8.268, 6.24], [9.987, 6.098, 7.97], [8.67, 9.215, 6.531], [1.891, 0.118, 5.699], [8.858, 2.024, 12.448], [4.352, 3.371, 7.577], [5.623, 1.43, 11.726], [10.084, 5.055, 5.568], [0.534, 0.724, 6.403], [9.739, 4.35, 10.05], [1.067, 7.062, 6.021], [2.719, 1.246, 12.319], [6.254, 4.082, 12.002], [8.748, 9.251, 8.152], [8.274, 3.358, 5.159], [9.363, 3.619, 7.598], [5.638, 2.512, 8.165], [3.867, 3.352, 11.239], [6.111, 10.426, 11.378], [4.86, 5.944, 13.077], [0.382, 4.559, 11.157], [4.597, 10.316, 5.6], [0.81, 0.624, 8.032], [6.348, 6.304, 8.906], [2.572, 2.345, 11.168], [1.194, 7.922, 13.424], [2.168, 0.381, 8.922], [7.698, 5.417, 8.901], [4.948, 3.302, 16.694], [1.37, 5.729, 10.619], [0.38, 7.674, 17.411], [9.427, 6.354, 17.822], [3.096, 0.397, 14.96], [2.127, 0.614, 22.23], [1.828, 10.355, 18.659], [0.413, 4.036, 19.076], [3.876, 7.013, 22.662], [3.876, 9.82, 22.603], [7.374, 9.822, 22.61], [7.377, 1.764, 22.661], [3.876, 4.571, 22.608], [1.019, 9.123, 14.497], [7.044, 5.533, 17.676], [4.201, 5.726, 18.467], [9.116, 4.617, 20.654], [0.576, 8.607, 19.047], [9.125, 7.339, 20.847], [9.125, 0.617, 22.233], [5.624, 9.865, 20.649], [8.887, 0.706, 16.784], [6.069, 9.919, 14.687], [3.161, 2.008, 16.298], [6.162, 0.624, 17.304], [2.126, 5.865, 22.235], [7.683, 4.949, 14.209], [3.426, 8.282, 15.47], [9.115, 9.866, 20.648], [1.294, 6.466, 14.095], [7.374, 4.573, 22.616], [5.625, 4.617, 20.653], [5.627, 0.616, 22.234], [7.268, 2.506, 14.825], [5.589, 4.23, 18.443], [3.828, 8.667, 18.818], [3.876, 1.761, 22.66], [0.377, 3.202, 21.135], [10.385, 10.369, 15.71], [2.282, 4.611, 18.529], [2.124, 4.613, 20.652], [7.367, 3.348, 19.021], [3.878, 8.451, 21.132], [2.127, 2.086, 20.843], [5.626, 7.338, 20.849], [2.123, 9.862, 20.647], [8.865, 3.454, 13.87], [9.001, 4.474, 18.483], [0.374, 9.821, 22.6], [0.377, 7.013, 22.66], [5.696, 8.25, 16.96], [0.385, 1.071, 18.471], [0.377, 8.45, 21.13], [0.889, 1.605, 15.773], [7.376, 3.207, 21.137], [7.211, 0.731, 15.657], [7.378, 7.015, 22.663], [3.877, 3.202, 21.134], [10.545, 4.019, 14.86], [7.653, 7.408, 17.14], [0.378, 1.762, 22.659], [9.125, 5.867, 22.238], [5.628, 2.089, 20.848], [7.265, 8.554, 18.867], [5.629, 9.673, 18.479], [5.627, 5.866, 22.238], [9.126, 2.09, 20.846], [0.375, 4.571, 22.606], [9.026, 0.149, 14.21], [3.87, 7.23, 17.215], [1.951, 6.413, 17.46], [2.126, 7.336, 20.845], [9.607, 3.158, 17.108], [7.376, 8.456, 21.134], [7.668, 6.432, 13.876], [9.754, 1.687, 17.647], [5.305, 8.04, 14.379], [0.51, 5.175, 13.914], [0.497, 3.158, 16.151], [7.364, 10.198, 12.363], [1.964, 3.574, 16.83], [5.365, 4.249, 14.75], [10.16, 4.839, 12.593], [9.348, 8.58, 16.469], [7.325, 7.318, 15.09], [4.79, 6.042, 15.752], [3.232, 1.351, 13.736], [8.524, 8.233, 10.489], [3.388, 0.764, 17.83], [2.462, 9.506, 15.354], [3.791, 3.324, 19.049], [1.504, 9.443, 16.812]]}, "run_times": ["melt and quench of 2 cells with the learned potential PET-MAD, 64 runs (162 atoms): 1,854 to 4,591 s each on 4 vCPUs (AMD EPYC, Intel Xeon).", "r²SCAN relaxation, 128 runs (162 atoms): 320 to 6,192 s each on 16 vCPUs (AMD EPYC, Intel Xeon).", "HSE06 single point, 4 runs (162 atoms): 455 to 1,738 s each on 16 vCPUs (AMD EPYC, Intel Xeon)."]}